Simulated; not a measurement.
{"formula": "Co2(AsO4)(OH)", "space_group": "Pnnm", "property": "Bader charges", "method": {"name": "r²SCAN+U (U = 2.3 eV on Co), with Bader's analysis of the density", "program": "our DFT code", "known_error": "In our tests on over 100 crystals, our DFT code's and VASP's mean charges of an element differed by 0.01 e in the median, and by about 0.3 e at most, in perchlorates, where our DFT code's match a calculation with all the electrons."}, "notes": ["A Bader charge is not an oxidation state: in a salt it's usually smaller, and in an alloy it also counts how the atoms share the space.", "Our own script averages the atoms' charges, and gives any maximum of the density on a bond between two like atoms of a non-metal or metalloid to those atoms.", "The remaining notes are on the crystal's structure and ground state.", "In our tests on oxides, the gap in r²SCAN with a U missed measured ones by 0.5 eV on average, and was about as often too wide as too narrow.", "r²SCAN+U can choose the wrong magnetic order, or give one to a crystal that really has none."], "values": {"mean_charges_e": {"Co": 1.45, "H": 0.58, "As": 2.83, "O": -1.26}, "mean_basin_volumes_Å3": {"Co": 10.0, "H": 3.0, "As": 7.7, "O": 14.6}}, "structure": {"cell": {"a": 8.326, "b": 8.546, "c": 6.091}, "sites": [["Co", "4e", 0, 0, 0.2457], ["Co", "4g", 0.1378, 0.3731, 0], ["H", "4g", 0.2157, 0.089, 0], ["As", "4g", 0.2483, 0.7464, 0], ["O", "4g", 0.1022, 0.6091, 0], ["O", "4g", 0.1074, 0.1294, 0], ["O", "4g", 0.4234, 0.6452, 0], ["O", "8h", 0.2291, 0.8636, 0.2229]], "relaxed_in": "r²SCAN+U (U = 2.3 eV on Co)", "starting_structure": "a measured one from the Crystallography Open Database"}, "ground_state": {"method": "r²SCAN+U", "program": "our DFT code", "energy_above_hull_meV_per_atom": 0, "magnetic_order": "antiferromagnetic"}, "notes_on_the_results": {"notes": ["The basins leave out 4% of the cell, where the density is under 0.001 electrons per bohr³."]}, "run_times": {"this_property": ["Our DFT code, r²SCAN+U single point with Bader charges (36 atoms, 96 k-points, spin-polarised): 2.5 min on 16 vCPUs (AMD EPYC)."]}}